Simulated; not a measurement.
{"formula": "Zr3PdPt2In2Al", "space_group": "Amm2", "property": "relaxed structure and formation energy", "method": {"name": "r²SCAN", "program": "dft", "known_error": "On alloys and other crystals with few anions or none in our tests, it missed measured formation enthalpies by 0.05 eV per atom and volumes by 1.5% on average. Its competing phases and elements may have used any of our builds. Put on one zero, their energies agreed within 0.13 meV per atom in nine of ten, but about one magnetic run in fifty ended in another state."}, "notes": ["A learned potential took the relaxation's first steps, and DFT finished it. No distortion of lower symmetry was looked for, except any that an order of spins or orbitals brings, so the crystal may be unstable against one.", "The values with spin–orbit coupling rest on a further run, with no atom moved. All the others leave it out.", "The hull is built from a list of measured and predicted phases of these elements, in the same method. Most of those were relaxed by a learned potential and then loosely by DFT, which in a few left the potential's cell as it was.", "In our tests the cohesive energies of 22 transition metals missed by 0.4 eV per atom on average, and a compound carries its elements' errors in proportion.", "The states at the Fermi level are averaged over about 0.1 eV.", "A label such as Zr1 counts that element's sites, in the structure's order.", "Our list of phases has no other structure of this formula, so none was compared."], "structure": {"cell": {"a": 3.636, "b": 12.841, "c": 7.293}, "sites": [["Zr", "2a", 0, 0, 0], ["Zr", "4d", 0, 0.1982, 0.3807], ["Pd", "2a", 0, 0, 0.5659], ["Pt", "4e", 0.5, 0.1611, 0.0997], ["In", "4e", 0.5, 0.1307, 0.7192], ["Al", "2b", 0.5, 0, 0.3267]], "relaxed_in": "r²SCAN", "before_relaxation": {"source": "a calculated one from the Open Quantum Materials Database", "space_group": "Amm2", "cell": {"a": 3.644, "b": 12.925, "c": 7.351}, "sites": [["Zr", "2a", 0, 0, 0], ["Zr", "4d", 0, 0.1979, 0.3834], ["Pd", "2a", 0, 0, 0.5672], ["Pt", "4e", 0.5, 0.1609, 0.1011], ["In", "4e", 0.5, 0.1312, 0.7212], ["Al", "2b", 0.5, 0, 0.3264]]}}, "values": {"formation_energy_eV_per_atom": -0.926, "energy_above_hull_meV_per_atom": 0, "cohesive_energy_eV_per_atom": 5.47, "band_gap_eV": 0.0, "states_at_fermi_level_per_eV_per_atom": 0.26, "unenhanced_sommerfeld_coefficient_mJ_per_K2_per_mol_of_atoms": 0.6, "density_g_per_cm3": 10.01, "volume_Å3_per_atom": 18.92, "magnetic_order": "none", "formation_energy_with_spin_orbit_eV_per_atom": -0.926, "band_gap_with_spin_orbit_eV": 0.0, "states_at_fermi_level_with_spin_orbit_per_eV_per_atom": 0.26, "dimensions_of_bonding": 3, "is_polar": true, "nearest_neighbours_Å": {"Pd–Al": 2.52, "Pt–Al": 2.65, "Pd–In": 2.72, "Zr–Pt": 2.78}, "neighbours": {"Zr1": "4 Pt at 2.85 Å, 2 Al at 3.00 Å, 1 Pd at 3.17 Å, 4 In at 3.21 Å and 2 Zr at 3.64 Å", "Zr2": "4 Pt (2 at 2.78 and 2 at 3.02 Å), 1 Pd at 2.88 Å, 4 In (2 at 3.09 and 2 at 3.19 Å), 2 Al at 3.15 Å and 2 Zr at 3.64 Å", "Pd": "2 Al at 2.52 Å, 4 In at 2.72 Å and 3 Zr (2 at 2.88 and 1 at 3.17 Å)", "Pt": "1 Al at 2.65 Å, 6 Zr (2 at 2.78, 2 at 2.85 and 2 at 3.02 Å) and 2 In at 2.80 and 2.81 Å", "In": "2 Pd at 2.72 Å, 2 Pt at 2.80 and 2.81 Å and 6 Zr (2 at 3.09, 2 at 3.19 and 2 at 3.21 Å)", "Al": "2 Pd at 2.52 Å, 2 Pt at 2.65 Å and 6 Zr (2 at 3.00 and 4 at 3.15 Å)"}, "shortest_distances_of_other_pairs_Å": {"In–Al": 3.32, "In–In": 3.36, "Pd–Pd": 3.64, "Pt–Pt": 3.64, "Al–Al": 3.64}, "lowest_mixture_of_other_formulas": [{"formula": "Zr3PdPt2In3", "space_group": "P-62m", "share_of_atoms": 0.5, "formation_energy_eV_per_atom": -0.863, "structure_is_from": "OQMD"}, {"formula": "ZrPtAl", "space_group": "P-62c", "share_of_atoms": 0.333, "formation_energy_eV_per_atom": -1.139, "structure_is_from": "the Materials Project"}, {"formula": "ZrPdIn", "space_group": "P-62c", "share_of_atoms": 0.167, "formation_energy_eV_per_atom": -0.683, "structure_is_from": "our own calculations"}], "energy_above_that_mixture_meV_per_atom": -1}, "notes_on_the_results": {"notes": ["The formation energy is relative to ω-Zr (lower in r²SCAN than its usual form), fcc Pd (ferromagnetic in r²SCAN, unlike the real metal; the moments lower that metal by about 10 meV per Pd atom), fcc Pt, tetragonal In and fcc Al.", "No lower state came from starting with parallel spins."]}, "run_times": {"relaxation_and_ground_state": ["The learned potential PET-MAD, first guess at the structure, which DFT may not use (9 atoms): 16 s on 4 vCPUs (AMD EPYC).", "r²SCAN single point, 5 runs (9 atoms): from 16 s (63 k-points, spin-polarised) to 31 s (180 k-points, spin-polarised, light settings) on 4 vCPUs (AMD EPYC), summing to 1.9 min.", "r²SCAN relaxation (9 atoms, 210 k-points, 6 steps): 16 s on 16 vCPUs (AMD EPYC).", "r²SCAN single point with band energies (9 atoms, 256 k-points, bands at 226 k-points): 15 s on 16 vCPUs (AMD EPYC).", "r²SCAN single point with density of states (9 atoms, 128 k-points, 1,024-point k-mesh for the density of states): 8 s on 16 vCPUs (AMD EPYC).", "r²SCAN+SOC single point with density of states (9 atoms, 128 k-points, 1,024-point k-mesh for the density of states): 35 s on 16 vCPUs (AMD EPYC).", "Together these used 29 vCPU-minutes."]}}